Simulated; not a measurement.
{"series": "Loss of Ph from ZrPhZ3 as a radical, in the gas", "what_changes": "the ligand Z, which stays", "about": "These values are gathered from the members' own records, and the series may have further members that aren't given here. A pair of members is compared in the methods that have both. The methods disagree on it if two put it in opposite orders, each by more than any stated margin, and it's otherwise too close to tell if one is within that margin. Signs are counted likewise. A percentage is null where the mean size is within the margin. Agreement between methods doesn't show that they're right.", "quantities": [{"quantity": "the reaction's enthalpy at 298 K, in kJ/mol", "methods_and_checks": ["Single points, in Gaussian bases, on PBE0-D3(BJ) structures, with shared vibrational and spin–orbit terms. CCSD(T) is in a triple-zeta basis, with MP2's correction to quadruple zeta. A member may never have been made. The check that follows covers only the members that are marked as within it. On 30 measured transition metals' bond enthalpies (nearly all to F, Cl or methyl, and none of them to Zr or Hf), ωB97M-V is off by a mean of 18 kJ/mol (4.8%), and passes the marks that were set beforehand."], "members": [{"member": "ZrPh4 (Z = Ph)", "ωB97M-V": 351.4, "PBE0-D3(BJ)": 344.3, "r²SCAN-D4": 324.5, "ωB97M(2)": 353.5}, {"member": "ZrPhCl3 (Z = Cl)", "ωB97M-V": 331.2, "PBE0-D3(BJ)": 325.9, "r²SCAN-D4": 314.9, "ωB97M(2)": 336.7, "CCSD(T)": 335.8}, {"member": "ZrPh(NMe2)3 (Z = NMe2, dimethylamido)", "ωB97M-V": 361.6, "PBE0-D3(BJ)": 343.0, "r²SCAN-D4": 327.4, "ωB97M(2)": 363.0, "CCSD(T)": 359.1}, {"member": "ZrPh(OMe)3 (Z = OMe, methoxo)", "ωB97M-V": 342.1, "PBE0-D3(BJ)": 328.1, "r²SCAN-D4": 312.8, "ωB97M(2)": 342.9, "CCSD(T)": 342.1}], "agreement": {"margin": 4.0, "all methods": {"on_each_member's_sign": {"agree": 4, "disagree": 0}, "on_each_pair's_order": {"agree": 4, "disagree": 0, "too_close_to_tell": 2}}, "PBE0-D3(BJ) against ωB97M-V": {"on_each_member's_sign": {"agree": 4, "disagree": 0}, "on_each_pair's_order": {"agree": 4, "disagree": 0, "too_close_to_tell": 2}, "mean_difference": -11.2, "mean_absolute_difference_as_percent_of_the_mean_size": 3.2, "mean_absolute_difference_in_changes_between_members_as_percent_of_their_mean_size": 46.6}, "r²SCAN-D4 against ωB97M-V": {"on_each_member's_sign": {"agree": 4, "disagree": 0}, "on_each_pair's_order": {"agree": 4, "disagree": 0, "too_close_to_tell": 2}, "mean_difference": -26.7, "mean_absolute_difference_as_percent_of_the_mean_size": 7.7, "mean_absolute_difference_in_changes_between_members_as_percent_of_their_mean_size": 55.8}, "ωB97M(2) against ωB97M-V": {"on_each_member's_sign": {"agree": 4, "disagree": 0}, "on_each_pair's_order": {"agree": 6, "disagree": 0}, "mean_difference": 2.45, "mean_absolute_difference_as_percent_of_the_mean_size": 0.7, "mean_absolute_difference_in_changes_between_members_as_percent_of_their_mean_size": 14.7}, "CCSD(T) against ωB97M-V": {"on_each_member's_sign": {"agree": 3, "disagree": 0}, "on_each_pair's_order": {"agree": 3, "disagree": 0}, "mean_difference": 0.7, "mean_absolute_difference_as_percent_of_the_mean_size": 0.7, "mean_absolute_difference_in_changes_between_members_as_percent_of_their_mean_size": 23.4}}}, {"quantity": "the length of the bond that breaks, in Å", "methods_and_checks": ["Relaxed in PBE0-D3(BJ), in the DFT code. On 33 measured gas-phase bond lengths, PBE0-D3(BJ) is off by a mean of 0.009 Å (0.5%), and passes the marks that were set beforehand."], "members": [{"member": "ZrPh4 (Z = Ph)", "PBE0-D3(BJ)": 2.208}, {"member": "ZrPhCl3 (Z = Cl)", "PBE0-D3(BJ)": 2.168}, {"member": "ZrPh(NMe2)3 (Z = NMe2, dimethylamido)", "PBE0-D3(BJ)": 2.27}, {"member": "ZrPh(OMe)3 (Z = OMe, methoxo)", "PBE0-D3(BJ)": 2.247}]}]}